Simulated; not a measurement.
{"formula": "Zr3Cu", "space_group": "P4/mmm", "property": "optical response and colour of a metal", "method": {"name": "r²SCAN", "program": "dft", "known_error": "In our tests on 21 metals, its reflectance near 633 nm missed the measured one by 4 percentage points in the median, but by 19 to 28 in copper, TiN and AuAl₂, and in an earlier test by 38 in VN."}, "notes": ["The spectrum is that of independent particles, without local fields or spin–orbit coupling. The free electrons' damping isn't calculated, but taken as 0.1 eV. The transitions between bands are smeared by 0.1 eV, and their lifetimes, which would smooth peaks and dips, are left out.", "A reflectance is a flat surface's at normal incidence, and the colour is that of its mirror reflection in daylight. They and ε are means over polarisations. The film is free-standing and has that mean ε, and the sunlight is AM1.5G. The sphere is far smaller than the wavelength, and a value for a range is a mean over photon energy.", "r²SCAN puts the filled d bands of Cu too high, so any transitions from them begin too low, in a true metal by some tenths of an eV.", "The lowest plasmon is taken as the first energy at which ε₁ rises through zero with an ε₂ under 2, or under 5 if that zero is sharp. The strongest peak of energy loss can lie far higher. Over 8 eV ε₁ often grazes zero, so the plasmon can be many eV wide, and another zero could have counted. Its energy hasn't been tested against measurement."], "structure": {"cell": {"a": 3.19, "c": 7.958}, "sites": [["Zr", "1a", 0, 0, 0], ["Zr", "2h", 0.5, 0.5, 0.281], ["Cu", "1b", 0, 0, 0.5]], "relaxed_in": "r²SCAN", "starting_structure": "a calculated one from the Alexandria database"}, "values": {"unscreened_plasma_energy_of_free_electrons_eV": 3.46, "least_unscreened_plasma_energy_over_polarisations_eV": 2.92, "polarisation_of_plasmon_and_onset": "across c", "lowest_plasmon_eV": 16.18, "interband_onset_eV": null, "reflectance_percent": {"450 nm": 55, "550 nm": 59, "633 nm": 64, "650 nm": 65}, "permittivity_at_633_nm": {"ε1": -9.1, "ε2": 22}, "interband_ε2": {"0.5 eV": 85, "0.75 eV": 65, "1 eV": 58, "1.25 eV": 44, "1.5 eV": 31, "2 eV": 20, "3 eV": 13, "5 eV": 10}, "plasmonic_quality_−ε1/ε2_at_633_nm": 0.42, "colour_CIELAB": {"L*": 82, "a*": 2, "b*": 5, "C*": 5}, "sunlight_absorbed_by_an_opaque_piece_percent": 36, "daylight_through_a_10_nm_film_percent": 23, "width_of_hyperbolic_range_eV": 0.0, "absorption_of_a_small_sphere_in_water_um2_per_um3": {"400 to 700 nm": 16, "700 to 1350 nm": 3.8}, "mean_interband_ε2_from_800_to_2500_nm": 55}, "ground_state": {"method": "r²SCAN", "program": "dft", "energy_above_hull_meV_per_atom": 25, "magnetic_order": "none"}, "notes_on_the_results": {"notes": ["The free electrons' plasma energy is 3.46 eV (3.7 across c and 2.9 along c). The plasmon is given for light polarised across c, where the crystal conducts best. That polarisation's ε₁ first rises through zero at 0.66 eV, but with an ε₂ of 66 that is too damped to count as a plasmon. The lowest zero that is sharp, or has little loss, is the plasmon at 16.18 eV.", "For light polarised across c, the ε₂ of the transitions between bands is already over 1 at 0.3 eV, the lowest energy that is looked at, so no onset is given. A clear window, in which it stays under 1 just above the plasmon, is looked for only where the plasmon lies under 5 eV.", "At 633 nm, depending on the polarisation, it reflects 63% across c and 66% along c, a contrast of 3 points.", "The absorption of a small sphere of it in water has no strong, clear peak between 0.5 and 5 eV, but rises to 53 μm² per μm³ by 5 eV. The sphere's plasmon needs ε₁ near −3.5 and a small ε₂.", "From 0.67 eV to 0.84 eV, ε₁ is negative for one polarisation and positive for another. But to count as hyperbolic it has to be larger in size than ε₂ in both, and no such range is 0.05 eV wide. Within that stretch it comes nearest at 0.75 eV, where ε is 5.4 + 67i across c and −5.4 + 70i along c."]}, "run_times": {"this_property": ["r²SCAN single point with independent-particle optics (4 atoms, 726 k-points, 363-point k-mesh for the optics, 68 bands, k·p interpolation between the k-points): 19 s on 4 vCPUs (AMD EPYC)."]}}